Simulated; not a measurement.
{"formula": "ScFe6Sn6", "space_group": "P6/mmm", "property": "surface energy and work function", "of": {"face": "(1 0 -1 0)", "terminations": ["2 Sn, with 4 Fe at 0.77 Å beneath it as cut", "ScFe2Sn2, with 2 Sn at 1.55 Å beneath it as cut"]}, "method": {"name": "r²SCAN on a slab", "program": "dft", "known_error": "In our r²SCAN tests on four faces of Fe and Ni, work functions were 0.25 to 1.0 eV too low, and Fe's mean surface energy matched measurement; other magnets' are untested."}, "notes": ["The slab was started in the crystal's magnetic order, and no other was tried at the face.", "The surface stress is rough: in our test on one face of a metal, it went from 0.8 to 1.9 N/m with the mesh and the thickness.", "The moments are sizes, for each element's outermost atoms, however deep those lie. Each is within a sphere whose radius is about 0.4 of its atom's shortest bond, so a change in that bond at the face changes the value by that alone.", "The cut breaks 16.7 Fe–Sn (2.69 to 2.79 Å), 16.7 Sn–Sn (3.10 to 3.44 Å), 8.4 Fe–Fe (2.68 Å), 8.4 Sc–Fe (3.47 Å) and 6.3 Sc–Sn (3.10 Å) bonds per nm², for the two new faces together.", "The slab's two sides differ, so its energy and stress are their means, and any pair of numbers is in the order of the terminations.", "The slab is bare and stoichiometric. A learned potential (PET-OMat) chose its cut and starting positions, from which r²SCAN relaxed it, with its middle held. A reconstruction may have been missed, and no other thickness was tried.", "The values leave out spin–orbit coupling.", "The remaining notes are on the crystal's structure and ground state.", "r²SCAN puts the magnetic metals Cr, Fe and Co too low in energy beside many of their compounds, so one that has been made can seem unstable, most of all where that element is among its competing phases. r²SCAN puts grey tin, the reference for Sn, about 0.1 eV per atom too far below white tin, the metal (against the real difference in Mehl et al., arXiv:2010.07168). So a metal's formation energy can be about 0.1 eV too high for each Sn atom, as our fit to measured intermetallics also finds, with a wide scatter. That changes its energy above the hull only where elemental Sn is a competing phase.", "r²SCAN can give a metal moments that are too large, or that the real one lacks, and can choose the wrong order."], "values": {"mean_surface_energy_J_per_m2": 1.08, "work_function_eV": [4.62, 4.06], "mean_tensile_surface_stress_averaged_over_directions_N_per_m": 1.0, "outer_atoms_move_out_from_slab_middle_A": [{"Sn": {"least": 0.17, "greatest": 0.29}}, {"Sc": -0.16, "Fe": -0.22, "Sn": 0.17}], "moment_within_spheres_of_topmost_atoms_μB": [{"Fe": 2.78}, {"Fe": 2.85}], "their_moment_within_spheres_in_the_crystal_μB": [{"Fe": 2.7}, {"Fe": 2.7}]}, "structure": {"cell": {"a": 5.367, "c": 8.91}, "sites": [["Sc", "1a", 0, 0, 0], ["Fe", "6i", 0.5, 0, 0.2467], ["Sn", "2c", "1/3", "2/3", 0], ["Sn", "2d", "1/3", "2/3", 0.5], ["Sn", "2e", 0, 0, 0.3311]], "relaxed_in": "r²SCAN", "starting_structure": "a calculated one from the Materials Project", "slab": {"atoms": 39, "thickness_A": 13.9, "surface_cell": {"a": 5.37, "b": 8.91, "gamma": 90.0}}}, "ground_state": {"method": "r²SCAN", "program": "dft", "energy_above_hull_meV_per_atom": 51, "magnetic_order": "antiferromagnetic"}, "run_times": {"this_property": ["The learned potential PET-OMat, first guess at the structure, which DFT may not use (13 atoms): 14 s on 4 vCPUs (AMD EPYC).", "The learned potential PET-OMat, screening and relaxations of candidate slabs, 3 runs (at most 96 atoms): from 53 s (1 face) to 2.9 min (12 faces) on 16 vCPUs, summing to 4.7 min.", "r²SCAN relaxation in a fixed cell (26 atoms, 49 k-points, spin-polarised, cell with vacuum, 4 steps): 5 s on one H100 GPU.", "r²SCAN relaxation in a fixed cell (52 atoms, 28 k-points, spin-polarised, cell with vacuum, 5 steps): 3.0 min on 16 vCPUs (AMD EPYC).", "r²SCAN single point (26 atoms, 121 k-points, spin-polarised, cell with vacuum): 1.8 min on 4 vCPUs (Intel Xeon 6975P-C).", "r²SCAN single point, 4 runs (spin-polarised): from 22 s (13 atoms, 968 k-points) to 4.4 min (13 atoms, 1,056 k-points) on 16 vCPUs, summing to 10 min.", "r²SCAN single point (13 atoms, 1,078 k-points, spin-polarised): 7 s on one H100 GPU.", "r²SCAN relaxation in a fixed cell, 2 runs (39 atoms, spin-polarised, cell with vacuum, 5 steps): 2.7 min (35 k-points) and 3.7 min (28 k-points) on 16 vCPUs (AMD EPYC).", "r²SCAN single point, 2 runs (39 atoms, spin-polarised, cell with vacuum): 3.1 min (77 k-points) and 5.0 min (66 k-points) on 16 vCPUs (AMD EPYC).", "Together these used 8.8 vCPU-hours and 13 s of an H100.", "These runs were for 4 cuts of its faces together."]}}